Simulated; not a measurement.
{"formula": "La2Bi4O9", "space_group": "P-3c1", "property": "refractive index and optical absorption", "method": {"name": "r²SCAN with spin–orbit coupling, by independent particles, with the shift that would give HSE06's gap without the coupling, and without excitons, local fields or phonons", "program": "dft", "known_error": "In our tests it missed 15 measured gaps of compounds of Tl, Pb or Bi by 0.4 eV on average, mostly too low, and eight refractive indices were 4% too high."}, "notes": ["Each transition is smeared by 0.1 eV, which limits how well an onset is placed.", "r²SCAN misplaces the f levels of La, so the transitions from or to them are unreliable.", "The remaining notes are on the crystal's structure and ground state.", "With spin–orbit coupling a gap in r²SCAN is usually too narrow, so it needn't be nearer the real one than the gap without."], "caution": "The crystal's structure or ground state is in some doubt; see the notes after the results.", "structure": {"cell": {"a": 6.259, "c": 14.813}, "sites": [["La", "4c", 0, 0, 0.1339], ["Bi", "4d", "1/3", "2/3", 0.0263], ["Bi", "4d", "1/3", "2/3", 0.3062], ["O", "6f", 0.2822, 0, 0.25], ["O", "12g", 0.0901, 0.3944, 0.9251]], "relaxed_in": "r²SCAN", "starting_structure": "a calculated one from the Alexandria database"}, "values": {"refractive_index_at_long_wavelengths": 2.37, "electronic_permittivity": 5.62, "refractive_index_at_589_nm": 2.5, "refractive_index_at_589_nm_by_polarisation": {"across c": 2.52, "along c": 2.44}, "birefringence_at_long_wavelengths": 0.063, "birefringence_at_589_nm": 0.084, "abbe_number": 14, "onset_of_direct_absorption_at_1_per_μm_eV": 3.16, "onset_above_band_gap_eV": 0.46, "onset_of_direct_absorption_at_10_per_μm_eV": 3.51, "direct_absorption_at_589_nm_per_μm": 0, "efficiency_of_an_ideal_solar_cell_0.5_μm_thick_by_direct_absorption_percent": 2.9}, "ground_state": {"method": "r²SCAN", "program": "dft", "energy_above_hull_meV_per_atom": 111, "magnetic_order": "none"}, "notes_on_the_results": {"notes": ["Every transition is moved up by 0.61 eV, which without the coupling would make the least direct gap 3.36 eV, as in HSE06. The coupling narrows r²SCAN's least direct gap by 0.49 eV, to 2.25 eV, which the shift makes 2.86 eV. It narrows r²SCAN's band gap by 0.34 eV, and the same change turns the 3.05 eV in HSE06 into 2.71 eV.", "Up to 10 eV, the mean ε₂, smoothed by 0.1 eV, has peaks of 7.4 at 5.8 eV and 7.3 at 7.0 eV.", "Sunlight (AM1.5G) offers 3.9 mA/cm² above the band gap of 2.71 eV, of which a film 500 nm thick on a mirror, with no reflection at its front, absorbs 1.3 by direct transitions. With only the radiative loss of a perfect absorber with that gap, a film's efficiency would be 2.9%.", "Without the coupling, by the same functional and shift, absorption would reach 1 per μm at 3.76 eV, which is 0.71 eV above its band gap of 3.05 eV; the index at 589 nm would be 2.41; the Abbe number would be 18.6; a film's efficiency would be 0.4%.", "The remaining notes are on the crystal's structure and ground state.", "Another structure of this formula, one from the Materials Project in space group C2, lies 53 meV per atom below the crystal.", "The ground state's band edges weren't searched for again with spin–orbit coupling, so its gap with that may be too wide.", "Without spin–orbit coupling, a wide gap in r²SCAN of an oxide of Bi is typically within about 10% of the measured edge of absorption."]}, "run_times": {"this_property": ["HSE06 single point with band energies (30 atoms, 36 k-points, bands at 3 k-points): 2.2 min on 16 vCPUs (Intel Xeon).", "r²SCAN+SOC single point with band energies (30 atoms, 36 k-points, with a search for the band edges over many further k-points): 29 s on 16 vCPUs (AMD EPYC).", "r²SCAN+SOC single point with independent-particle optics (30 atoms, 50 k-points, 1,350-point k-mesh for the optics, 572 bands): 16 min on 16 vCPUs (AMD EPYC).", "r²SCAN single point with independent-particle optics (30 atoms, 50 k-points, 1,350-point k-mesh for the optics, 286 bands): 1.9 min on 16 vCPUs (AMD EPYC).", "r²SCAN single point with independent-particle optics (30 atoms, 50 k-points, 286 bands, k·p interpolation between the k-points): 2.5 min on 4 vCPUs (AMD EPYC).", "Together these used 5.8 vCPU-hours."]}}